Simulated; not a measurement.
{"formula": "Zn(NO3)2·2H2O", "space_group": "P2_1/c", "property": "surface energy and band edges", "of": {"face": "(0 1 0)", "termination": "O, with O at 0.20 Å, N at 0.42 Å, H at 0.53 Å, half a plane of O at 1.05 Å, H at 1.20 Å and Zn at 2.50 Å beneath it as cut"}, "method": {"name": "r²SCAN+rVV10 on a slab, with HSE06 for the band edges that are marked so", "program": "dft", "known_error": "In our tests on ten faces, ionisation energies were on average 0.4 eV off in HSE06 and 0.8 in r²SCAN, and up to 1.1 and 1.7 too low (MgO), and seven faces' affinities 0.3 and 0.4 eV off on average, and up to 0.9 and 1.2; the surface energy is untested."}, "notes": ["The band edges are the crystal's own, and leave out the face's states in the gap.", "Layers, chains or molecules can stay where the learned potential left them, with forces under the limit, so the outer atoms' moves are unsure.", "The cut isn't flat, but goes round some atoms.", "The cut breaks 4.3 Zn–O (2.16 Å) bonds per nm², for the two new faces together.", "The slab is bare and stoichiometric. A learned potential (PET-OMat) chose its cut and starting positions, from which r²SCAN+rVV10 relaxed it, with its middle held. A reconstruction may have been missed.", "The remaining notes are on the crystal's structure and ground state.", "The gap in r²SCAN+rVV10 is typically 20 to 30% too narrow, by our tests."], "caution": "Some of these results are doubtful; see the notes after them.", "structure": {"cell": {"a": 5.576, "b": 5.899, "c": 8.421, "beta": 89.32}, "sites": [["Zn", "2a", 0, 0, 0], ["N", "4e", 0.2541, 0.148, 0.6979], ["H", "4e", 0.2056, 0.6665, 0.892], ["H", "4e", 0.4118, 0.7197, 0.4837], ["O", "4e", 0.0486, 0.1111, 0.7577], ["O", "4e", 0.2406, 0.7552, 0.4908], ["O", "4e", 0.266, 0.2364, 0.07], ["O", "4e", 0.4365, 0.0764, 0.7584]], "relaxed_in": "r²SCAN+rVV10", "starting_structure": "a measured one from the Crystallography Open Database", "slab": {"atoms": 90, "thickness_A": 17.7, "surface_cell": {"a": 5.58, "b": 8.42, "gamma": 90.7}}}, "values": {"surface_energy_J_per_m2": 0.35, "ionisation_energy_eV": 7.48, "electron_affinity_eV": 3.62, "ionisation_energy_hse06_eV": 8.52, "electron_affinity_hse06_eV": 3.09, "gap_at_face_eV": 3.62, "filled_surface_states_above_valence_top_eV": 0.24, "tensile_surface_stress_averaged_over_directions_N_per_m": 0.0, "outer_atoms_move_out_from_slab_middle_A": {"O": -0.06}}, "ground_state": {"method": "r²SCAN+rVV10", "program": "dft", "energy_above_hull_meV_per_atom": 0, "magnetic_order": "none"}, "notes_on_the_results": {"notes": ["Relaxing moves H atoms by up to 2.4 Å, so the values are of a face that has rearranged, and may no longer end as it was cut.", "The remaining notes are on the crystal's structure and ground state.", "Its volume ends 6% smaller than in the measured structure from which it began. The calculation leaves out thermal and zero-point expansion."]}, "run_times": {"this_property": ["The learned potential PET-OMat, first guess at the structure, which DFT may not use (30 atoms): 8 s on 4 vCPUs (AMD EPYC).", "The learned potential PET-OMat, screening and relaxations of candidate slabs, 4 runs: from 2.7 min (at most 128 atoms, 1 face) to 13 min (at most 128 atoms, 13 faces) on 16 vCPUs, summing to 25 min.", "r²SCAN+rVV10 relaxation in a fixed cell, 6 runs (cell with vacuum): from 18 s (90 atoms, 9 k-points, 6 steps) to 83 s (90 atoms, 6 k-points, 11 steps) on 16 vCPUs, summing to 4.1 min.", "r²SCAN+rVV10 single point, 11 runs: from 7 s (30 atoms, 48 k-points) to 36 s (60 atoms, 16 k-points, cell with vacuum) on 16 vCPUs (Intel Xeon), summing to 4.3 min.", "r²SCAN+rVV10 single point (30 atoms, 60 k-points): 6 s on 16 vCPUs (AMD EPYC).", "r²SCAN+rVV10 single point with band energies, 3 runs (90 atoms, cell with vacuum): from 59 s (12 k-points, bands at 22 k-points) to 91 s (16 k-points, bands at 28 k-points) on 16 vCPUs (Intel Xeon), summing to 4.0 min.", "r²SCAN+rVV10 single point with band energies, 2 runs (30 atoms, 24 k-points, bands at 1 k-point): 15 s each on 4 vCPUs (Intel Xeon).", "HSE06 single point with band energies (30 atoms, 24 k-points, bands at 2 k-points): 19 s on 16 vCPUs (AMD EPYC).", "HSE06 single point, 3 runs (60 atoms, cell with vacuum): from 68 s (9 k-points) to 90 s (6 k-points) on 16 vCPUs (Intel Xeon), summing to 4.0 min.", "Together these used 11 vCPU-hours.", "These runs were for 3 cuts of its faces together."]}}